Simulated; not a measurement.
{"formula": "CuNiV4O12", "space_group": "C2", "property": "effective masses", "method": {"name": "r²SCAN+U without spin–orbit coupling or phonons, as the bare bands' conductivity masses, averaged over each edge's carriers at 300 K", "program": "The DFT code and BoltzTraP2 26.3.1"}, "notes": ["A carrier's mass is the harmonic mean over directions.", "The distance to the next band is the least at one k-point, among the states within 0.1 eV of the edge.", "A density-of-states mass is that of one band with both spins which would hold as many carriers.", "The moments are held in their order, which a real crystal may have lost at 300 K. Another order, even of nearly the same energy, can halve or double a heavy mass.", "Values are capped at 50 mₑ. A heavier mass is only rough, and the interpolation's noise can make it far too light.", "These masses can depend strongly on the U, and with the same U two codes differed by a quarter in one of our tests. Real carriers in such a crystal may hop as small polarons, which are left out.", "Coordinates of k are in the reciprocal axes of the conventional cell.", "The remaining notes are on the crystal's structure and ground state.", "r²SCAN binds monovalent Cu in oxides too weakly against divalent Cu and the metal, by about 0.1 eV for each Cu atom in our test against measurement. So it makes Cu₂O unstable against CuO and Cu, though the real one is stable.", "r²SCAN+U can choose the wrong magnetic order, or give one to a crystal that really has none."], "caution": "Some of these results are doubtful; see the notes after them.", "values": {"electron_mass_mₑ": 8.6, "electron_masses_by_direction_mₑ": {"along b": 5.2, "at 17° from a": 12, "at 17° from the normal to the ab plane": 14}, "electron_density_of_states_mass_mₑ": 4.5, "effective_density_of_conduction_states_at_300_K_per_cm3": 2.4e+20, "conduction_bottom_at": "zone-boundary point k = (1, 0, 0)", "distance_to_the_next_conduction_band_of_its_spin_eV": 1.15, "distance_to_the_conduction_bottom_of_the_other_spin_eV": 1.2, "hole_mass_mₑ": 30, "hole_masses_by_direction_mₑ": {"at 8° from the normal to the ab plane": 15, "along b": "over 50", "at 8° from a": "over 50"}, "hole_density_of_states_mass_mₑ": 8.5, "effective_density_of_valence_states_at_300_K_per_cm3": 6.2e+20, "valence_top_at": "zone-boundary point k = (1, 0, 0)", "distance_to_the_next_valence_band_of_its_spin_eV": 0.49, "distance_to_the_valence_top_of_the_other_spin_eV": 0.43}, "structure": {"cell": {"a": 9.76, "b": 8.753, "c": 5.822, "beta": 109.39}, "sites": [["Cu", "2a", 0, -0.0021, 0], ["Ni", "2b", 0, 0.8363, 0.5], ["V", "4c", 0.1996, 0.5063, 0.4835], ["V", "4c", 0.205, 0.3229, 0.9915], ["O", "4c", 0.1103, 0.8376, 0.8924], ["O", "4c", 0.1203, 0.003, 0.4215], ["O", "4c", 0.1353, 0.4249, 0.1873], ["O", "4c", 0.1418, 0.4008, 0.6975], ["O", "4c", 0.1438, 0.6842, 0.4718], ["O", "4c", 0.1474, 0.1444, 0.9829]], "relaxed_in": "r²SCAN+U (U = 2.4 eV on Ni and 1 eV on V)", "starting_structure": "a calculated one from the Materials Project"}, "ground_state": {"method": "r²SCAN+U", "program": "dft", "energy_above_hull_meV_per_atom": 10, "magnetic_order": "ferromagnetic", "kind_of_order_is_decided_in_this_method": false}, "notes_on_the_results": {"notes": ["Holes, whose edge lies at the zone-boundary point k = (1, 0, 0): 14.9 mₑ at 8° from the normal to the ab plane, 57 along b and 65 at 8° from a, with a harmonic mean of 30.1. Their density-of-states mass, that of one band with both spins which would hold as many carriers as all their valleys do, is 8.53 mₑ. At the edge's own wavevector, the next band of its spin lies 0.74 eV lower. Among the states within 0.1 eV of the edge, that vertical distance falls to about 0.49 eV. The other spin's edge lies about 0.43 eV lower.", "HSE06 puts the conduction bottom at Γ, so the electrons' masses may differ from these.", "HSE06 puts the valence top near k = (0, 0.33, 0.5), so the holes' masses may differ from these.", "The gap of these bands, 1.12 eV, is well under HSE06's, 3.36, but HSE06 can overstate the gaps of such compounds, so either may be the nearer.", "The remaining notes are on the crystal's structure and ground state.", "The magnetic order is undecided, since the lowest states are too close to rank with confidence.", "The crystal has moments on Cu, which has no U, and in our tests on such compounds the gap in r²SCAN+U was typically a third of HSE06's."], "on_the_method": {"known_error": "We have no test on magnets or on bands as narrow as its electrons' and holes', whose masses depend strongly on the functional and the U, and whose real carriers often hop as small polarons."}}, "run_times": {"this_property": ["r²SCAN+U single point with band energies, 4 runs (18 atoms, 196 k-points, spin-polarised): from 58 s (bands at 72 k-points) to 1.8 min (bands at 320 k-points) on 16 vCPUs (AMD EPYC), summing to 5.3 min.", "BoltzTraP2, band interpolation and Boltzmann transport (18 atoms, 3 bands, 155 irreducible k-points): 4 s on 4 vCPUs (AMD EPYC).", "Together these used 86 vCPU-minutes."]}}